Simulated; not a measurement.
{"formula": "Sc3In", "space_group": "Pm-3m", "property": "vacancy", "of": {"defect": "Sc vacancy", "charge": 0}, "method": {"name": "r²SCAN supercell, relaxed in a fixed cell", "program": "dft", "known_error": "In 25 pure metals the vacancy's energy was 0.3 eV from the measured one on average and up to 1.1 eV off; no alloy or metallic compound was checked, and of magnetic compounds only two oxides, whose O vacancies were 0.3 and 0.9 eV too high."}, "notes": ["It is in a ferromagnetic supercell of 48 atoms that repeats every 11.1 Å.", "In the compound the chemical potential of Sc is at most its element's, and wherever it is lower, the vacancy costs less by as much.", "The remaining notes are on the crystal's structure and ground state.", "A real form can lie above another if it is made at high pressure or temperature. DFT can also misrank two forms, as r²SCAN puts rutile above anatase, and hcp Co above bcc.", "r²SCAN can give a metal moments that are too large, or that the real one lacks, and can choose the wrong order."], "values": {"formation_energy_with_its_atom_put_in_its_element_eV": 1.61, "the_same_with_no_atom_moved_eV": 1.79, "element_as": "hcp Sc (space group P6_3/mmc, ferromagnetic in r²SCAN, unlike the real metal; the moments lower that metal by about 40 meV per Sc atom)", "change_of_net_moment_muB": -3.0}, "structure": {"cell": {"a": 4.525}, "sites": [["Sc", "3c", 0, 0.5, 0.5], ["In", "1a", 0, 0, 0]], "relaxed_in": "r²SCAN", "starting_structure": "a calculated one from the Materials Project"}, "ground_state": {"method": "r²SCAN", "program": "dft", "energy_above_hull_meV_per_atom": 17, "magnetic_order": "ferromagnetic"}, "notes_on_the_results": {"notes": ["Relaxing moves the nearest atoms: 8 Sc by 0.10 Å inwards on average; 4 In by 0.09 Å outwards.", "A learned potential (PET-OMat) gave DFT its first guess, and found no other low minimum by pushing the atoms around this vacancy.", "The remaining notes are on the crystal's structure and ground state.", "The crystal lies 17 meV per atom above another structure of this formula, a measured one (COD 2310365) in space group P6_3/mmc."]}, "run_times": {"this_property": ["The learned potential PET-OMat, relaxations of a supercell with a vacancy (47 atoms, 1 defect position): 20 s on 16 vCPUs (Intel Xeon).", "r²SCAN relaxation in a fixed cell, 2 runs (20 k-points, spin-polarised): 3.1 min (48 atoms, 3 steps) and 3.5 min (47 atoms, 4 steps) on 16 vCPUs (Intel Xeon).", "r²SCAN single point, 2 runs (4 atoms, spin-polarised): 15 s (240 k-points) and 1.9 min (1,620 k-points) on 4 vCPUs (Intel Xeon 6975P-C).", "r²SCAN single point, 2 runs (47 atoms, spin-polarised): 84 s (20 k-points) and 13 min (135 k-points) on 16 vCPUs.", "Together these used 5.7 vCPU-hours.", "Its runs, timed or not, include those on the perfect crystal, but not any shared ones behind its element's energy."]}}